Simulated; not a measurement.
{"formula": "Cd3TeS2", "space_group": "Fdd2", "property": "effective masses", "method": {"name": "r²SCAN+rVV10 without spin–orbit coupling or phonons, as the bare bands' conductivity masses, averaged over each edge's carriers at 300 K", "program": "The DFT code and BoltzTraP2 26.3.1", "known_error": "In our tests against HSE06 with spin–orbit coupling, r²SCAN's mean masses were 8% off for the electrons of 12 semiconductors and 13% off for the holes of nine, which were mostly too light."}, "notes": ["A carrier's mass is the harmonic mean over directions.", "The distance to the next band is the least at one k-point, among the states within 0.1 eV of the edge.", "Spin–orbit coupling on its heavy atoms can change the masses markedly.", "The remaining notes are on the crystal's structure and ground state.", "Without spin–orbit coupling, a narrow gap in r²SCAN+rVV10 of a compound of Sb, Te, Hg or Tl can be too wide as well as too narrow."], "values": {"electron_mass_mₑ": 0.13, "electron_density_of_states_mass_mₑ": 0.13, "effective_density_of_conduction_states_at_300_K_per_cm3": 1.1e+18, "conduction_bottom_at": "Γ", "distance_to_the_next_conduction_band_eV": 1.59, "hole_mass_mₑ": 0.87, "hole_masses_by_direction_mₑ": {"along c": 0.69, "along a": 0.69, "along b": 1.9}, "hole_density_of_states_mass_mₑ": 0.96, "effective_density_of_valence_states_at_300_K_per_cm3": 2.4e+19, "valence_top_at": "Γ", "distance_to_the_next_valence_band_eV": 0.0}, "structure": {"cell": {"a": 8.579, "b": 25.74, "c": 12.114}, "sites": [["Cd", "16b", 0.0005, 0.2406, 0], ["Cd", "16b", 0.0184, 0.4186, 0.5164], ["Cd", "16b", 0.0182, 0.0783, 0.511], ["Te", "16b", 0.0017, 0.3295, 0.1331], ["S", "8a", 0, 0, 0.1355], ["S", "8a", 0, 0, 0.6361], ["S", "16b", 0.0006, 0.164, 0.1334]], "relaxed_in": "r²SCAN+rVV10", "starting_structure": "a calculated one from the Alexandria database"}, "ground_state": {"method": "r²SCAN+rVV10", "program": "dft", "energy_above_hull_meV_per_atom": 23, "magnetic_order": "none"}, "run_times": {"this_property": ["r²SCAN+rVV10 single point with band energies, 6 runs (24 atoms, 15 k-points): from 29 s (bands at 26 k-points) to 2.8 min (bands at 320 k-points) on 16 vCPUs (AMD EPYC), summing to 11 min.", "BoltzTraP2, band interpolation and Boltzmann transport (24 atoms, 5 bands, 585 irreducible k-points): 8 s on 4 vCPUs (AMD EPYC).", "Together these used 3.1 vCPU-hours."]}}